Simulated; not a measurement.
{"guest": "Al", "face": "TiSi(210)", "about": "Al in place of Si, from the face inwards. That bears on whether it gathers at the face of a growing film of TiSi, or is buried in it. The face was cut from the crystal with a = 6.52, b = 3.63, c = 4.99 Å, with Si and Ti outermost.", "method": "Plane-wave PAW DFT in VASP 6.6.1, with its usual datasets at 450 eV. rev-vdW-DF2 made the structures, from the proposals of the learned potential PET-MAD. RPBE, BEEF-vdW and r²SCAN+rVV10 are single points on those, with all lengths scaled to each one's own lattice. The face is an ideal one, in a small cell with no other defect, and energies are electronic unless they say otherwise. The slab is Ti40Si40, 10.6 Å thick with its lowest 24 atoms held, in a cell of 0.97 nm² by 24 Å. Its k-mesh is 2×2 shifted for structures and 3×4 shifted for energies, which are extrapolated from a Gaussian smearing of 0.2 eV, and have a dipole correction. The slab's runs have no spin, and each state was tested for a magnet from one start in rev-vdW-DF2. Against rev-vdW-DF2's, lengths are +1.0% in RPBE, +0.1% in BEEF-vdW, -0.2% in r²SCAN+rVV10. The guest is counted from solid Al, and the atom that it replaces from solid Si, which needn't be in equilibrium with this compound.", "search": "One Si atom was replaced in each of 4 of its planes. At each site, PET-MAD relaxed 32 starts up to 1.5 Å off the site, and DFT the lowest one or two that stayed within 2.4 Å of it and left the other atoms on theirs. Any structure in which whole planes of the film had slid was set aside, even if lower, since these values are for the unfaulted film. The guest may be lower between the atoms, on top of the face, or where a neighbour has filled the site, none of which is sought here, and nor is any barrier.", "known_errors": ["Our check against measurements, mostly quoted ones, had only lone atoms in pure metals, with no halogen and only two on a lattice site. It added the interstitials' zero-point energies. For the deepest H's energy against the enthalpy of solution in the bulk, in 14 cases (H), rev-vdW-DF2 was off by a mean 0.11 eV (24% of their mean size), and by 21% in the changes between them, which met our mark. The first figure is 42% in RPBE, 52% in BEEF-vdW and 23% in r²SCAN+rVV10. For the face's state against the deepest, beside the enthalpy of segregation, in 15 cases (C, S, Si and H), rev-vdW-DF2 was off by a mean 0.29 eV (23% of their mean size), and by 56% in the changes between them, which missed our mark. The first figure is 25% in RPBE, 25% in BEEF-vdW and 30% in r²SCAN+rVV10. Those on a lattice site were off by 0.70 eV (50%) and 0.75 eV (79%), against measurements that we had marked beforehand as weak.", "In random samples, the differences between a case's states and tops moved by a mean 0.01 eV (1% of their mean size) and at most 0.10 eV, in 174 cases, with two more k-points each way in rev-vdW-DF2. Lone atoms' formation energies then moved by a mean 0.01 eV (1% of their mean size) and at most 0.14 eV, in 171 cases. The Bader charges' grid wasn't tested.", "Our DFT code, a second code with its own datasets, differed on the energies between states and tops by a mean 0.02 eV (1% of their mean size) and at most 0.14 eV, in 122 cases, and in r²SCAN+rVV10 by a mean 0.02 eV (1% of their mean size) and at most 0.15 eV, in 122 cases. It didn't repeat the formation energies.", "On lattice sites, a larger slab moved those differences in rev-vdW-DF2 by a mean 0.11 eV (13% of their mean size) and at most 0.53 eV, in 18 cases, and the formation energies by a mean 0.09 eV (5% of their mean size) and at most 0.59 eV, in 20 cases.", "Between the atoms, a larger slab moved those differences in rev-vdW-DF2 by a mean 0.08 eV (4% of their mean size) and at most 0.37 eV, in 9 cases, and the formation energies by a mean 0.05 eV (4% of their mean size) and at most 0.20 eV, in 9 cases.", "With three times the starts, on the same potential, 1 of 119 states and 1 of 15 tops were new or over 0.05 eV lower."], "sites": [{"site_under_the_outermost_atoms_Å": 0.0, "the_guest_lies": "in the site", "formation_energy_eV": {"rev-vdW-DF2": 1.03, "RPBE": 1.06, "BEEF-vdW": 1.06, "r²SCAN+rVV10": 1.14, "range": "0.11 eV, 10% of their mean size", "signs": "agree"}, "energy_over_that_at_5.0_Å_eV": {"rev-vdW-DF2": 0.1, "RPBE": 0.17, "BEEF-vdW": 0.14, "r²SCAN+rVV10": 0.18, "range": "0.08 eV, 54% of their mean size", "signs": "agree"}, "in_rev-vdW-DF2": {"move_off_the_site_Å": 0.22, "height_over_the_clean_face's_outermost_atoms_Å": 0.21, "nearest_neighbours_Å": {"Si": [2.46], "Ti": [2.65, 2.7, 2.78, 2.86, 2.89]}, "bader_charge_e": -0.21, "largest_move_of_a_film_atom_Å": 0.1, "it_and_its_neighbours_Å": "Al 0.00 0.00 0.21; Si 0.95 2.08 -0.69; Ti -2.36 -1.02 -0.42; Ti 0.66 -2.40 -0.85; Ti 2.70 0.10 -0.44; Ti 0.10 0.18 -2.64; Ti -1.64 2.12 -0.85"}}, {"site_under_the_outermost_atoms_Å": 0.7, "the_guest_lies": "in the site", "formation_energy_eV": {"rev-vdW-DF2": 1.02, "RPBE": 1.0, "BEEF-vdW": 1.04, "r²SCAN+rVV10": 1.09, "range": "0.09 eV, 9% of their mean size", "signs": "agree"}, "energy_over_that_at_5.0_Å_eV": {"rev-vdW-DF2": 0.09, "RPBE": 0.11, "BEEF-vdW": 0.12, "r²SCAN+rVV10": 0.13, "range": "0.04 eV, 36% of their mean size", "signs": "agree"}, "in_rev-vdW-DF2": {"move_off_the_site_Å": 0.14, "height_over_the_clean_face's_outermost_atoms_Å": -0.53, "nearest_neighbours_Å": {"Si": [2.42, 2.57], "Ti": [2.57, 2.64, 2.66, 2.68, 2.9]}, "bader_charge_e": 0.16, "largest_move_of_a_film_atom_Å": 0.09, "it_and_its_neighbours_Å": "Al 0.00 0.00 -0.53; Si -2.31 0.48 0.01; Si 0.20 1.60 -2.53; Ti 1.67 -1.95 -0.40; Ti 2.32 1.23 -0.85; Ti -1.59 -2.12 -0.83; Ti -0.69 2.59 -0.41; Ti 0.85 -0.91 -3.15"}}, {"site_under_the_outermost_atoms_Å": 3.4, "the_guest_lies": "in the site", "formation_energy_eV": {"rev-vdW-DF2": 1.03, "RPBE": 0.98, "BEEF-vdW": 1.01, "r²SCAN+rVV10": 1.06, "range": "0.08 eV, 8% of their mean size", "signs": "agree"}, "energy_over_that_at_5.0_Å_eV": {"rev-vdW-DF2": 0.09, "RPBE": 0.09, "BEEF-vdW": 0.09, "r²SCAN+rVV10": 0.1, "range": "0.01 eV, of values near zero", "signs": "agree"}, "in_rev-vdW-DF2": {"move_off_the_site_Å": 0.05, "height_over_the_clean_face's_outermost_atoms_Å": -3.34, "nearest_neighbours_Å": {"Si": [2.41, 2.42], "Ti": [2.58, 2.59, 2.59, 2.62, 2.63, 2.81, 2.84]}, "bader_charge_e": 0.21, "largest_move_of_a_film_atom_Å": 0.1, "it_and_its_neighbours_Å": "Al 0.00 0.00 -3.34; Si -0.89 -2.09 -2.55; Si 1.55 -0.93 -4.95; Ti -0.05 -0.19 -0.76; Ti -0.14 1.13 -5.66; Ti -0.59 2.42 -2.62; Ti 2.41 1.02 -3.15; Ti -2.62 -0.11 -3.12; Ti 1.71 -2.12 -2.65; Ti -0.78 -2.04 -5.14"}}, {"site_under_the_outermost_atoms_Å": 5.0, "the_guest_lies": "in the site", "formation_energy_eV": {"rev-vdW-DF2": 0.93, "RPBE": 0.89, "BEEF-vdW": 0.92, "r²SCAN+rVV10": 0.96, "range": "0.07 eV, 8% of their mean size", "signs": "agree"}, "in_rev-vdW-DF2": {"move_off_the_site_Å": 0.06, "height_over_the_clean_face's_outermost_atoms_Å": -4.96, "nearest_neighbours_Å": {"Si": [2.42, 2.43], "Ti": [2.59, 2.61, 2.63, 2.63, 2.63, 2.8, 2.83]}, "bader_charge_e": 0.25, "largest_move_of_a_film_atom_Å": 0.09, "it_and_its_neighbours_Å": "Al 0.00 0.00 -4.96; Si -0.15 -1.80 -3.35; Si 2.23 -0.56 -5.74; Ti -1.64 1.89 -5.64; Ti 1.62 2.04 -5.15; Ti -2.26 -1.33 -5.12; Ti -0.85 0.76 -2.59; Ti 0.20 -0.09 -7.58; Ti 0.70 -2.63 -5.61; Ti 2.09 -0.54 -3.12"}}], "run_times": ["rev-vdW-DF2 single points on a crystal at several volumes in VASP, 3 runs (1 to 8 atoms): 364 to 549 s each on 16 vCPUs (AMD EPYC, Intel Xeon).", "RPBE single points on a crystal at several volumes in VASP, 3 runs (1 to 8 atoms): 19 to 211 s each on 16 vCPUs (AMD EPYC, Intel Xeon).", "BEEF-vdW single points on a crystal at several volumes in VASP, 3 runs (1 to 8 atoms): 347 to 566 s each on 16 vCPUs (AMD EPYC, Intel Xeon).", "r²SCAN+rVV10 single points on a crystal at several volumes in VASP, 3 runs (1 to 8 atoms): 100 to 863 s each on 16 vCPUs (AMD EPYC).", "a search with the learned potential PET-MAD, 5 runs (80 atoms): 44 to 83 s each on 16 vCPUs (AMD EPYC).", "rev-vdW-DF2 relaxation of a slab in VASP, with the learned potential PET-MAD choosing the steps, 6 runs (80 atoms): 752 to 1,532 s each on 16 vCPUs (AMD EPYC, Intel Xeon).", "rev-vdW-DF2 single point on a slab in VASP, with Bader's charges by critic2, 5 runs (80 atoms): 1,178 to 4,116 s each on 16 vCPUs (AMD EPYC).", "RPBE, BEEF-vdW and r²SCAN+rVV10 single points on a slab in VASP, 5 runs (80 atoms): 5,179 to 9,137 s each on 16 vCPUs (AMD EPYC, Intel Xeon).", "rev-vdW-DF2 test for spin in VASP, 5 runs (80 atoms): 1,394 to 2,975 s each on 16 vCPUs (AMD EPYC, Intel Xeon)."]}